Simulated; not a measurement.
{"formula": "Ba2Al2O5", "space_group": "Imma", "property": "point defect", "of": {"defect": "O vacancy", "site_is_one_of": [["O", "4c", 0.25, 0.25, 0.25], ["O", "8g", 0.25, 0.0063, 0.25], ["O", "8h", 0, 0.1399, 0.9576]]}, "method": {"name": "HSE06 supercell at one k-point, with the atoms held where r²SCAN left them after a search in PBEsol, and corrected for its size", "program": "VASP 6.6.1, with our DFT code for the band gap and the permittivities, and pydefect 0.10.1 for the correction", "known_error": "Seven anion vacancies' levels were 0.5 eV from measured ones on average."}, "notes": ["Charges from +2 to 0 were calculated, in a supercell of 90 atoms whose images lie 11.7 Å apart. There, at one mean-value k-point, away from Γ, VASP relaxed nine defect structures with PBEsol, and then, with r²SCAN, the best at each charge that the defect held. A relaxation stops, often at its first step in the second functional, once it is predicted to gain under 4 meV more in the first or 8 meV in the second, and that gain is counted. One that runs out of steps may have up to 50 meV left. The size correction (after Kumagai and Oba) uses a static permittivity of 20 to 25 by axis.", "The remaining notes are on the crystal's structure and ground state.", "The gap in r²SCAN is typically 20 to 30% too narrow, by our tests."], "caution": "Some of these results are doubtful; see the notes after them.", "structure": {"cell": {"a": 5.687, "b": 14.811, "c": 5.812}, "sites": [["Ba", "8h", 0, 0.1184, 0.5072], ["Al", "4a", 0, 0, 0], ["Al", "4e", 0, 0.25, 0.0748], ["O", "4c", 0.25, 0.25, 0.25], ["O", "8g", 0.25, 0.0063, 0.25], ["O", "8h", 0, 0.1399, 0.9576]], "relaxed_in": "r²SCAN", "starting_structure": "a guess, made by putting other elements into a known structure and scaling its cell"}, "values": {"host_band_gap_eV": 4.16, "stable_charges": [2, 1, 0], "further_charges_may_be_stable": true, "transition_levels": [{"charges": "+2/+1", "above_valence_band_eV": 1.83, "below_conduction_band_eV": 2.33}, {"charges": "+1/0", "above_valence_band_eV": 2.2, "below_conduction_band_eV": 1.96}]}, "ground_state": {"method": "r²SCAN", "program": "our DFT code", "energy_above_hull_meV_per_atom": 141, "magnetic_order": "none"}, "notes_on_the_results": {"notes": ["The perfect crystal gains by a distortion that a defect or a carrier set off in another calculation, so it is probably unstable at 0 K, and these numbers are for the undistorted form.", "From another starting structure this defect rearranged the whole cell, so a lower form exists, its energies are upper limits, and its levels may be wrong.", "VASP then ran HSE06 on three of the defect's structures and on the perfect cell, with the atoms held. Those are the states that were stable in r²SCAN or might become so, and the hybrid hasn't tested any other charge. The valence-band top is the perfect cell's highest level, moved by r²SCAN's step from its k-point to the true top, and the gap of 4.2 eV is HSE06's by our DFT code.", "As the Fermi level rises through the gap, the defect's charge goes from +2 to +1, then 0. (+2/+1) lies 1.83 eV above the valence-band top and 2.33 eV below the conduction-band bottom. (+1/0) lies 2.20 eV above the valence-band top and 1.96 eV below the conduction-band bottom. No negative state was found to be stable in the gap.", "Counting from the valence-band top, the study from r²SCAN's energies, in the same gap, has (+2/+1) at 1.90 eV; (+1/0) at 2.39 eV.", "At a charge of +2, its 2 nearest Al (at first 1.75 Å away) move about 0.3 Å outwards. At a charge of +1, with one unpaired electron and 67% of the atoms' spin on two Al and four O, its 2 nearest Al (at first 1.75 Å away) move by under 0.05 Å on average. At a charge of 0, its 2 nearest Al (at first 1.75 Å away) move about 0.2 Å inwards.", "It didn't settle on every site, so a lower one may have been missed. No run was made at a negative charge, since the search stops where PBEsol shows no level of the defect's own for more electrons, so such a state isn't ruled out.", "HSE06 often makes so wide a gap too narrow, by a few tenths of an eV or, in the widest, by over 2 eV, so levels may lie further from one edge or both than is given, and one just inside the true gap may be missed.", "The remaining notes are on the crystal's structure and ground state.", "The crystal's relaxation began in space group Ima2 with 18 atoms in the primitive cell, and ended within 0.03 Å of the higher symmetry of space group Imma."]}, "run_times": {"this_property": ["Our DFT code, r²SCAN single point (18 atoms, 36 k-points): 5 s on 4 vCPUs (AMD EPYC).", "Our DFT code, HSE06 single point with band energies (18 atoms, 32 k-points, bands at 1 k-point): 53 s on 16 vCPUs (AMD EPYC).", "Our DFT code, r²SCAN single point with band energies (18 atoms, 75 k-points, bands at 4 k-points): 8 s on 4 vCPUs (AMD EPYC).", "Our DFT code, r²SCAN DFPT Γ-point phonons, permittivity and Born charges with their ground state (18 atoms, 36 k-points, further k-points of its own for the field's response): 25 s on 16 vCPUs (AMD EPYC).", "pydefect, finite-size charge corrections, 8 runs: 2 to 4 s each on 4 vCPUs, summing to 23 s.", "Its runs, timed or not, include those on the perfect crystal, and the semilocal search for the defect's structures."]}}